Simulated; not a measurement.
{"formula": "La5YIn4", "space_group": "P4/mmm", "property": "relaxed structure and formation energy", "method": {"name": "r²SCAN", "program": "dft", "known_error": "On alloys and other crystals with few anions or none in our tests, it missed measured formation enthalpies by 0.05 eV per atom and volumes by 1.5% on average. Its competing phases and elements may have used any of our builds. Put on one zero, their energies agreed within 0.13 meV per atom in nine of ten, but about one magnetic run in fifty ended in another state."}, "notes": ["The hull is built from a list of measured and predicted phases of these elements, in the same method. Most of those were relaxed by a learned potential and then loosely by DFT, which in a few left the potential's cell as it was.", "In our tests the cohesive energies of 22 transition metals missed by 0.4 eV per atom on average, and a compound carries its elements' errors in proportion.", "The states at the Fermi level are averaged over about 0.1 eV.", "A label such as La1 counts that element's sites, in the structure's order.", "The formation energy is relative to double hcp La, hcp Y (ferromagnetic in r²SCAN, unlike the real metal; the moments lower that metal by about 40 meV per Y atom) and tetragonal In.", "Our list of phases has no other structure of this formula, so none was compared."], "caution": "Some of these results are doubtful; see the notes after them.", "structure": {"cell": {"a": 3.964, "c": 20.576}, "sites": [["La", "1a", 0, 0, 0], ["La", "2g", 0, 0, 0.1929], ["La", "2g", 0, 0, 0.3828], ["Y", "1d", 0.5, 0.5, 0.5], ["In", "2h", 0.5, 0.5, 0.096], ["In", "2h", 0.5, 0.5, 0.2902]], "relaxed_in": "r²SCAN", "before_relaxation": {"source": "a calculated one from the Alexandria database", "space_group": "P4/mmm", "cell": {"a": 3.888, "c": 21.156}, "sites": [["La", "1a", 0, 0, 0], ["La", "2g", 0, 0, 0.1941], ["La", "2g", 0, 0, 0.3856], ["Y", "1d", 0.5, 0.5, 0.5], ["In", "2h", 0.5, 0.5, 0.0971], ["In", "2h", 0.5, 0.5, 0.2919]]}}, "values": {"formation_energy_eV_per_atom": -0.497, "energy_above_hull_meV_per_atom": 81, "cohesive_energy_eV_per_atom": 3.83, "band_gap_eV": 0.0, "states_at_fermi_level_per_eV_per_atom": 0.73, "unenhanced_sommerfeld_coefficient_mJ_per_K2_per_mol_of_atoms": 1.71, "density_g_per_cm3": 6.38, "volume_Å3_per_atom": 32.33, "magnetic_order": "antiferromagnetic", "kind_of_order_is_decided_in_this_method": true, "net_moment_μB_per_formula_unit": 0.0, "dimensions_of_bonding": 3, "is_polar": false, "nearest_neighbours_Å": {"La–In": 3.39, "La–Y": 3.7}, "neighbours": {"La1": "8 In at 3.43 Å and 6 La (4 at 3.96 and 2 at 3.97 Å)", "La2": "8 In at 3.44 Å and 6 La (1 at 3.91, 4 at 3.96 and 1 at 3.97 Å)", "La3": "4 In at 3.39 Å, 4 Y at 3.70 Å and 5 La (1 at 3.91 and 4 at 3.96 Å)", "Y": "8 La at 3.70 Å and 4 Y at 3.96 Å", "In1": "8 La (4 at 3.43 and 4 at 3.44 Å)", "In2": "8 La (4 at 3.39 and 4 at 3.44 Å) [cube]"}, "shortest_distances_of_other_pairs_Å": {"In–In": 3.95}, "lowest_mixture_of_other_formulas": [{"formula": "La5In3", "space_group": "I4/mcm", "share_of_atoms": 0.667, "formation_energy_eV_per_atom": -0.547, "structure_is_by_analogy": true}, {"formula": "La2Y3In4", "space_group": "P2_1/c", "share_of_atoms": 0.3, "formation_energy_eV_per_atom": -0.635, "structure_is_by_analogy": true}, {"formula": "LaIn", "space_group": "I4/mmm", "share_of_atoms": 0.033, "formation_energy_eV_per_atom": -0.66, "structure_is_from": "our own calculations"}], "energy_above_that_mixture_meV_per_atom": 81}, "notes_on_the_results": {"notes": ["DFT reaches this structure both by itself and after a learned potential has taken the relaxation's first steps. No distortion of lower symmetry was looked for, except any that an order of spins or orbitals brings, so the crystal may be unstable against one.", "DFT often gives a metal weak moments that the real one lacks, so this one's may not be real."]}, "run_times": {"relaxation_and_ground_state": ["The learned potential PET-MAD, first guess at the structure, which DFT may not use (10 atoms): 8 s on 4 vCPUs (AMD EPYC).", "r²SCAN single point, 21 runs (10 atoms): from 10 s (98 k-points, light settings) to 50 s (98 k-points, spin-polarised, light settings) on 4 vCPUs (AMD EPYC), summing to 11 min.", "r²SCAN single point, 30 runs (spin-polarised): from 9 s (20 atoms, 50 k-points, light settings) to 60 s (40 atoms, 32 k-points, light settings) on 16 vCPUs, summing to 11 min.", "r²SCAN relaxation, 7 runs (10 atoms, spin-polarised): from 19 s (128 k-points, 2 steps) to 1.9 min (128 k-points, 13 steps) on 16 vCPUs, summing to 5.3 min.", "r²SCAN single point with band energies (10 atoms, 324 k-points, bands at 96 k-points, spin-polarised): 55 s on 16 vCPUs (AMD EPYC).", "Together these used 5.2 vCPU-hours."]}}